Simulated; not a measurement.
{"formula": "KInP2S7", "space_group": "C2", "property": "Seebeck coefficient against doping and temperature", "of": {"carriers": "electrons"}, "method": {"name": "Boltzmann equation at a constant relaxation time, on r²SCAN's bands with spin–orbit coupling", "program": "The DFT code and BoltzTraP2 26.3.1", "known_error": "In our only tests with gaps over 1 eV in r²SCAN, on three oxides and TiCoSb, whose gaps reach 2.2 eV, it fell short of all 14 measured coefficients, typically by a third."}, "notes": ["BoltzTraP2 interpolated the bands from 135 k-points that symmetry leaves distinct, and misses further points near the edges by about 1 meV.", "Each mass is that of one parabolic band with as many electrons and the same conductivity or Seebeck coefficient.", "The values without an axis are for grains of all orientations side by side. In so low a symmetry the axes are the conductivity's principal ones, which are found anew at each doping and temperature.", "While one sign of carrier conducts, the coefficient depends on how the relaxation time changes with energy, and not on its length. The second set of values has scattering in proportion to the density of states, which in doped crystals missed measurements by more, nearly always falling short, and sometimes had the wrong sign.", "The highest power factor is sought among the dopings of 10¹⁷ to 10²¹ per cm³ that give the coefficient the carriers' own sign, and leave the Fermi level within 0.5 eV of the gap.", "Doping only moves the Fermi level in the static crystal's bands, which is crude at 10²¹ per cm³. Phonon drag and polarons are left out, and whether the crystal can be so doped or so heated isn't calculated.", "The remaining notes are on the crystal's structure and ground state.", "The gap in r²SCAN is typically 20 to 30% too narrow, by our tests."], "structure": {"cell": {"a": 8.796, "b": 10.097, "c": 6.415, "beta": 98.08}, "sites": [["K", "2a", 0, 0, 0], ["In", "2b", 0, 0.5846, 0.5], ["P", "4c", 0.2003, 0.2471, 0.586], ["S", "2b", 0, 0.1257, 0.5], ["S", "4c", 0.1493, 0.4095, 0.748], ["S", "4c", 0.1726, 0.6248, 0.2072], ["S", "4c", 0.197, 0.772, 0.6721]], "relaxed_in": "r²SCAN", "starting_structure": "a measured one from the Crystallography Open Database"}, "values": {"net_doping_per_cm3": [1e+18, 1e+19, 1e+20, 1e+21], "seebeck_coefficient_microvolt_per_K": {"300 K": [-634, -436, -242, -77], "600 K": [-705, -507, -309, -115], "900 K": [-732, -534, -335, -133]}, "seebeck_coefficient_with_scattering_by_density_of_states_microvolt_per_K": {"300 K": [-580, -382, -190, -33], "600 K": [-658, -460, -263, -74], "900 K": [-697, -499, -301, -103]}, "seebeck_coefficient_by_axis_microvolt_per_K": {"best conducting": {"300 K": [-630, -432, -238, -64], "600 K": [-694, -496, -298, -99], "900 K": [-719, -521, -322, -117]}, "second": {"300 K": [-636, -438, -246, -93], "600 K": [-718, -520, -323, -131], "900 K": [-744, -546, -348, -146]}, "third": {"300 K": [-650, -451, -254, -94], "600 K": [-723, -525, -328, -138], "900 K": [-754, -556, -357, -158]}}, "conductivity_over_relaxation_time_1e18_per_ohm_m_s": {"300 K": [0.013, 0.13, 1.3, 9.7], "600 K": [0.0092, 0.092, 0.9, 7.2], "900 K": [0.0066, 0.066, 0.65, 5.3]}, "conductivity_over_relaxation_time_by_axis_1e18_per_ohm_m_s": {"best conducting": {"300 K": [0.023, 0.23, 2.2, 16], "600 K": [0.015, 0.15, 1.5, 11], "900 K": [0.01, 0.1, 1.0, 7.9]}, "second": {"300 K": [0.013, 0.13, 1.3, 11], "600 K": [0.01, 0.1, 0.98, 8.4], "900 K": [0.0077, 0.077, 0.75, 6.5]}, "third": {"300 K": [0.0028, 0.028, 0.28, 2.2], "600 K": [0.0022, 0.022, 0.22, 1.9], "900 K": [0.0018, 0.018, 0.17, 1.5]}}, "fermi_level_above_the_conduction_band_bottom_eV": {"300 K": [-0.13, -0.07, -0.01, 0.1], "600 K": [-0.32, -0.2, -0.08, 0.07], "900 K": [-0.53, -0.35, -0.17, 0.03]}, "conductivity_mass_in_electron_masses": {"300 K": [2.2, 2.2, 2.2, 2.9], "600 K": [3.1, 3.1, 3.1, 3.9], "900 K": [4.3, 4.3, 4.3, 5.3]}, "seebeck_mass_in_electron_masses": {"300 K": [3.0, 3.0, 3.0, 2.7], "600 K": [2.6, 2.6, 2.5, 2.1], "900 K": [2.1, 2.1, 2.1, 1.7]}, "highest_power_factor_over_relaxation_time_1e10_W_per_m_K2_s": {"300 K": 8.8, "600 K": 12, "900 K": 11}, "doping_at_that_power_factor_per_cm3": {"300 K": 3e+20, "600 K": 4e+20, "900 K": 5e+20}, "seebeck_coefficient_at_that_power_factor_microvolt_per_K": {"300 K": -159, "600 K": -186, "900 K": -198}, "gap_of_these_bands_eV": 2.52}, "ground_state": {"method": "r²SCAN", "program": "dft", "energy_above_hull_meV_per_atom": 0, "magnetic_order": "none"}, "notes_on_the_results": {"notes": ["The bands have a gap of 2.52 eV, against a gap of 2.52 eV without spin–orbit coupling.", "Within 0.3 eV of their bottom, the conduction bands have minima at Γ (one valley)."]}, "run_times": {"this_property": ["r²SCAN+SOC single point with band energies, 2 runs (11 atoms, 36 k-points): 21 s (bands at 48 k-points) and 35 s (bands at 111 k-points) on 16 vCPUs (AMD EPYC).", "BoltzTraP2, band interpolation and Boltzmann transport (11 atoms, 22 bands, 135 irreducible k-points): 5 s on 4 vCPUs (AMD EPYC).", "BoltzTraP2, band interpolation and search for valleys (11 atoms, 22 bands, 135 irreducible k-points): 2 s on 4 vCPUs (AMD EPYC).", "Together these used 15 vCPU-minutes."]}}